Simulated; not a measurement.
{"what": "The passage of one K atom through monolayer 1H-NbS₂ with one S vacancy in the upper face.", "series": ["Metals through monolayer 1H-NbS₂ with one S vacancy in the upper face (the metal changes)", "K through openings in monolayer 1H-NbS₂ (the opening changes)", "K through sheets with one chalcogen vacancy in the upper face (the sheet changes)"], "method": "Plane-wave PAW DFT in our DFT code, with a smooth cutoff about 330 eV, Gaussian smearing of 0.1 eV, a dipole correction and a search for lower electronic states at each minimum and top. Structures, and every value that names no other method, are from rev-vdW-DF2 on a shifted 2×2 k-mesh, at its own lattice constant. The values of r²SCAN+rVV10, RPBE are single points at those structures, and not their own minima or saddles. RPBE has no dispersion. In our tests r²SCAN+rVV10 made cells of this sheet magnetic with no guest, which is probably false and makes that method's values noisy. Each value under energies includes the change that rev-vdW-DF2 gave on a shifted 4×4 k-mesh. The periodic cell is neutral, with one guest, and the sheet free-standing, with no substrate, metal film or field. Energies are static, with no zero-point or thermal terms, and with collinear spin and no spin–orbit coupling.", "search": "The learned potential PET-MAD-S 1.6 proposed the structures: it dropped the atom on up to ten spots of each face (or of one, where they're alike) and put it at 16 random places in the sheet, all within 2.5 Å of the defect's middle, and relaxed 14 ways through, of which 3 had their minima relaxed in DFT. The minima and tops given here were then relaxed in rev-vdW-DF2, with every atom free and the cell fixed, the tops by a climbing elastic band. The atom was also dropped into the widest channel in rev-vdW-DF2 itself. The path is the lowest over all those hops, which may be joined through copies by symmetry. Hops that looked far lower than the highest weren't climbed. No path was tried on which the atom stays behind in place of one of the sheet's, so a lower route may exist. The landings and the path were chosen on the coarser k-mesh. In choosing the deepest minimum, one more within 0.15 eV of the lowest was also compared on the finer one.", "lab_check": "The barriers are unchecked, as we found no measured one for a metal's passage through a known opening. Against related measurements, mostly on supported sheets or bulk crystals, r²SCAN+rVV10 missed two of our marks. Taking a top under the free atom's energy plus 0.3 eV as passable, it gave 4 of 5 reported outcomes (3 of them inferred with DFT's help), but not the only one that was blocked, Au at bilayer silica. For K on graphene it gave a binding 46% (0.46 eV) stronger, and a height just over 7% lower, than those on graphite, against marks of 25% and 7%. It met our marks on 6 bond lengths in graphene's holes (1.2% off on average; 4 are EXAFS fits of N-doped carbon powders) and on adatoms' sites and magnetism (5 of 6 right, but not Co's site).", "known_errors": "The search can miss a lower path or minimum. A second one, with other random starts and twice the effort, moved 5 of 58 random cases' barriers by over 0.1 eV: one down by 0.4 eV (53%), and four up by 8 to 14%. Another learned potential led DFT to a barrier over 0.1 eV lower in 2 of 27 (by 4 to 5%), and to such a deeper minimum in 1 of 28 (by 7% of its binding). Cells about twice as large moved 10 barriers by 0.05 eV on average (1.5% of their mean, but 45% of the smallest), and their binding energies by up to 7%, though the cases that depend most on the k-mesh weren't among them. In 4 cases VASP, on the same structures, differed by up to 0.02 eV in the barrier (at most 8%) and up to 0.13 eV in the binding energy (29% of that one).", "definitions": "A minimum counts if the guest has pulled none of the sheet's atoms from its place and lies within 3.3 Å of the defect's axis, or else only where no other was found. A landing is the lowest such one that an atom dropped from that side relaxed into, which can lie within the sheet, or at which the proposed paths stopped at over 2.1 Å from the middle on that side, if the way from there has the same top. A barrier is the path's top over that landing, so it leaves out the energy to get away again afterwards. The binding energy is the free atom's and the empty sheet's, less that of the deepest minimum that counts, which needn't lie on the path. A height is over the sheet's middle plane, as that lies about the atom. The solid metal is bcc K.", "empty_sheet": {"cell": "Nb16S31", "unstrained_lattice_constant_A": 3.332, "faces_are_alike": false, "widest_straight_channel_radius_to_the_nuclei_A": 1.91, "cell_moment_muB": {"rev-vdW-DF2": 0.0, "r²SCAN+rVV10": 0.02, "RPBE": 0.0}, "work_function_of_the_upper_face_eV": 6.08, "about": "This is the lowest form that was found from starts near the plain cut. One whose atoms have hopped to other sites could be lower.", "largest_move_as_the_opening_relaxed_A": 0.56}, "free_atom_moment_muB": {"rev-vdW-DF2": 1.0, "r²SCAN+rVV10": 1.0, "RPBE": 1.0}, "energies": {"barrier_from_above_eV": {"rev-vdW-DF2": 5.97, "r²SCAN+rVV10": 6.34, "RPBE": 6.07}, "barrier_from_below_eV": {"rev-vdW-DF2": 6.01, "r²SCAN+rVV10": 6.42, "RPBE": 6.1}, "binding_energy_eV": {"rev-vdW-DF2": 3.23, "r²SCAN+rVV10": 3.53, "RPBE": 2.88}, "top_over_the_free_atom_eV": {"rev-vdW-DF2": 2.78, "r²SCAN+rVV10": 2.9, "RPBE": 3.22}, "deepest_minimum_over_the_solid_metal_eV": {"rev-vdW-DF2": -2.4}, "top_over_the_solid_metal_eV": {"rev-vdW-DF2": 3.61}, "deepest_minimum_over_an_adatom_on_the_perfect_sheet_eV": {"rev-vdW-DF2": 0.34, "r²SCAN+rVV10": 0.12, "RPBE": 0.28}, "top_over_an_adatom_on_the_perfect_sheet_eV": {"rev-vdW-DF2": 6.35, "r²SCAN+rVV10": 6.54, "RPBE": 6.39}}, "agreement": {"barrier_from_above": "The 3 functionals span 0.37 eV (6% of rev-vdW-DF2's value), and agree on the sign.", "binding_energy": "The 3 functionals span 0.65 eV (20% of rev-vdW-DF2's value), and agree on the sign.", "top_over_the_free_atom": "The 3 functionals span 0.44 eV (16% of rev-vdW-DF2's value), and agree on the sign."}, "rates": {"about": "log₁₀ of the passages a second of an atom at the upper landing, by Arrhenius's law with an assumed, and not calculated, attempt frequency of 10¹³ per second. It leaves out getting away on the far side, and the atom's leaving by easier ways.", "at_100_C": {"rev-vdW-DF2": -67.6, "r²SCAN+rVV10": -72.6, "RPBE": -69.0, "spread_in_decades": 5.0}, "at_400_C": {"rev-vdW-DF2": -31.7, "r²SCAN+rVV10": -34.5, "RPBE": -32.4, "spread_in_decades": 2.8}}, "landing_from_above": {"height_A": 2.91, "nearest_neighbours_A": {"S": [3.53, 3.55], "Nb": [3.91, 3.93, 3.99]}, "guest_hirshfeld_moment_muB": 0.0, "guest_bader_charge_e": 0.88, "largest_move_of_a_sheet_atom_A": 0.12, "cell_moment_muB": {"rev-vdW-DF2": 0.0, "r²SCAN+rVV10": 0.58, "RPBE": 0.0}, "work_function_of_the_upper_face_eV": 5.0}, "landing_from_below": {"height_A": -3.77, "nearest_neighbours_A": {"S": [3.09, 3.09, 3.1]}, "guest_hirshfeld_moment_muB": 0.0, "guest_bader_charge_e": 0.89, "largest_move_of_a_sheet_atom_A": 0.07, "cell_moment_muB": {"rev-vdW-DF2": 0.0, "r²SCAN+rVV10": 0.23, "RPBE": 0.0}, "work_function_of_the_upper_face_eV": 6.02}, "top_of_the_path": {"height_A": -0.63, "nearest_neighbours_A": {"S": [2.68, 2.73, 2.93, 3.25], "Nb": [3.07, 3.2, 3.27, 3.5, 3.69]}, "guest_hirshfeld_moment_muB": 0.0, "guest_bader_charge_e": 0.7, "sheet_bonds_opened": ["Nb–S from 2.38 to 5.54 Å", "Nb–S from 2.43 to 4.17 Å", "Nb–S from 2.49 to 4.71 Å"], "sheet_bonds_made": ["Nb–S from 5.11 to 2.61 Å", "Nb–S from 3.93 to 2.40 Å", "Nb–S from 3.97 to 2.51 Å"], "largest_move_of_a_sheet_atom_A": 2.4, "cell_moment_muB": {"rev-vdW-DF2": 0.0, "r²SCAN+rVV10": 0.59, "RPBE": 0.0}, "work_function_of_the_upper_face_eV": 5.8, "energy_of_bending_the_sheet_alone_eV": 4.62}, "lower_minimum_away_from_the_opening": {"under_the_deepest_that_counts_eV": 0.18, "height_A": 3.92, "from_the_axis_A": 5.18, "nearest_neighbours_A": {"S": [3.01, 3.05, 3.1]}}, "path": {"about": "From above to below, in rev-vdW-DF2, without the finer mesh. Energies count from the landing from above, and the images' include the smearing's entropy.", "steps": [{"minimum_eV": 0.0, "height_A": 2.91, "nearest_neighbours_A": {"S": [3.53, 3.55], "Nb": [3.91, 3.93, 3.99]}}, {"hop": "climbed", "top_eV": 6.0, "images_height_A": [2.91, 2.31, 2.14, -0.63, -3.42, -3.75, -3.81, -3.16, -3.77], "images_eV": [0.0, 0.34, 1.44, 6.01, 3.11, 1.15, 0.09, 0.02, -0.04], "images_cell_moment_muB": [0, 0, 0, 0, 0, 0, 0, 0, 0]}, {"minimum_eV": -0.04, "height_A": -3.77, "nearest_neighbours_A": {"S": [3.09, 3.09, 3.1]}}], "crosses_this_far_from_the_axis_A": 1.1, "higher_paths_tops_eV": [6.16]}, "structures": {"about": "Cartesian positions in Å, from rev-vdW-DF2, of the guest and of 24 of the sheet's atoms about its way.", "cell": [[13.329, 0.0, 0.0], [-6.664, 11.543, 0.0], [0.0, 0.0, 17.0]], "empty": ["Nb -1.89 1.09 -0.05", "S 0.00 0.00 -1.00", "Nb -3.37 3.80 0.00", "S -1.65 2.89 1.57", "S -1.70 2.93 -1.62", "Nb 0.01 -2.19 -0.06", "S 1.67 -2.87 1.56", "S 1.69 -2.93 -1.63", "Nb 1.90 1.09 -0.06", "S 3.32 -0.01 1.56", "S 3.38 0.00 -1.63", "Nb 0.00 3.83 -0.02", "S 1.65 2.88 1.57", "S 1.69 2.93 -1.63", "Nb 3.33 -1.92 -0.03", "Nb 3.37 3.80 0.00", "Nb -4.98 1.02 0.00", "S -3.33 -0.01 1.57", "S -3.38 0.00 -1.62", "S -5.02 2.90 1.59", "Nb -1.61 -4.82 0.00", "Nb -3.31 -1.92 -0.02", "S -1.67 -2.87 1.57", "S -1.69 -2.93 -1.63"], "landing_from_above": ["K -0.11 -0.04 3.13", "Nb -1.89 1.09 -0.17", "S 0.01 0.00 -1.10", "Nb -3.36 3.81 0.03", "S -1.62 2.82 1.55", "S -1.71 2.97 -1.65", "Nb -0.01 -2.18 -0.17", "S 1.64 -2.82 1.55", "S 1.72 -2.96 -1.65", "Nb 1.89 1.09 -0.14", "S 3.27 -0.01 1.56", "S 3.42 0.00 -1.64", "Nb 0.00 3.83 -0.04", "S 1.62 2.84 1.56", "S 1.71 2.97 -1.64", "Nb 3.32 -1.92 -0.04", "Nb 3.37 3.81 0.03", "Nb -4.98 1.01 0.02", "S -3.26 -0.01 1.54", "S -3.43 -0.01 -1.65", "S -5.00 2.89 1.62", "Nb -1.61 -4.82 0.02", "Nb -3.33 -1.92 -0.04", "S -1.64 -2.82 1.54", "S -1.72 -2.96 -1.65"], "landing_from_below": ["K -1.22 -0.70 -3.70", "Nb -1.89 1.10 0.00", "S 0.01 0.01 -0.94", "Nb -3.37 3.81 -0.01", "S -1.66 2.90 1.58", "S -1.68 2.91 -1.62", "Nb 0.01 -2.19 0.00", "S 1.69 -2.89 1.58", "S 1.68 -2.91 -1.62", "Nb 1.91 1.10 -0.01", "S 3.35 -0.02 1.58", "S 3.37 0.01 -1.61", "Nb 0.00 3.83 -0.02", "S 1.66 2.91 1.58", "S 1.69 2.92 -1.61", "Nb 3.31 -1.91 -0.02", "Nb 3.37 3.80 0.00", "Nb -4.99 1.02 0.00", "S -3.34 -0.02 1.57", "S -3.39 0.01 -1.61", "S -5.01 2.90 1.58", "Nb -1.61 -4.83 0.00", "Nb -3.33 -1.92 -0.02", "S -1.69 -2.89 1.57", "S -1.69 -2.94 -1.61"], "top_of_the_path": ["K -0.97 0.41 -0.92", "Nb -2.85 2.77 -1.48", "S 1.34 -0.85 -1.41", "Nb -3.80 3.95 0.92", "S -1.73 2.76 0.66", "S -0.98 3.09 -2.76", "Nb 0.15 -2.46 -0.05", "S 1.73 -2.89 1.65", "S 1.73 -3.53 -1.63", "Nb 2.14 1.02 -0.14", "S 3.25 -0.12 1.59", "S 3.84 0.14 -1.69", "Nb 0.10 3.92 -0.56", "S 1.42 2.80 1.31", "S 1.93 2.86 -1.79", "Nb 3.27 -1.97 -0.26", "Nb 3.31 3.90 0.06", "Nb -5.09 0.87 0.36", "S -3.22 -0.03 1.58", "S -3.60 0.42 -1.67", "S -5.28 2.70 2.19", "Nb -1.68 -4.88 0.14", "Nb -3.42 -1.88 0.06", "S -1.65 -2.80 1.58", "S -1.74 -2.85 -1.53"]}, "run_times": ["relaxation with rev-vdW-DF2 in our DFT code (3 atoms): 11 s on 8 vCPUs (AMD EPYC).", "starting structures, relaxed by the learned potential PET-MAD-S 1.6 (47 atoms): 49 s on 4 vCPUs (AMD EPYC).", "rev-vdW-DF2 relaxations in our DFT code, with searches for lower electronic states, 25 runs (47 to 48 atoms): 53 to 627 s each on 16 vCPUs (AMD EPYC, Intel Xeon).", "a search for resting places and paths, by the learned potential PET-MAD-S 1.6 (48 atoms): 770 s on 8 vCPUs (Intel Xeon).", "rev-vdW-DF2 climbing elastic band in our DFT code, with a search for lower electronic states at its top, 3 runs (48 atoms): 397 to 757 s each on 16 vCPUs (AMD EPYC, Intel Xeon).", "single points in our DFT code, with searches for lower electronic states, by rev-vdW-DF2, r²SCAN+rVV10, RPBE, 6 runs (1 to 48 atoms): 31 to 1,129 s each on 16 vCPUs (AMD EPYC, AMD EPYC 9755, Intel Xeon).", "single points in our DFT code, with searches for lower electronic states, by rev-vdW-DF2 (47 atoms): 79 s on 16 vCPUs (AMD EPYC).", "rev-vdW-DF2 relaxation of the solid metal in our DFT code (1 atoms): 12 s on 8 vCPUs (AMD EPYC)."]}